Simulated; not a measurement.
{"formula": "Mg2C3", "space_group": "C2/m", "property": "Seebeck coefficient against doping and temperature", "of": {"carriers": "electrons"}, "method": {"name": "Boltzmann equation at a constant relaxation time, on HSE06's bands with spin–orbit coupling, as our own script fitted them to its levels and r²SCAN's", "program": "The DFT code and BoltzTraP2 26.3.1"}, "notes": ["BoltzTraP2 interpolated the bands from 682 k-points that symmetry leaves distinct, and misses further points near the edges by about 2 meV.", "Each mass is that of one parabolic band with as many electrons and the same conductivity or Seebeck coefficient.", "The values without an axis are for grains of all orientations side by side. In so low a symmetry the axes are the conductivity's principal ones, which are found anew at each doping and temperature.", "While one sign of carrier conducts, the coefficient depends on how the relaxation time changes with energy, and not on its length. The second set of values has scattering in proportion to the density of states, which in doped crystals missed measurements by more, nearly always falling short, and sometimes had the wrong sign.", "Doping only moves the Fermi level in the static crystal's bands, which is crude at 10²¹ per cm³. Phonon drag and polarons are left out, and whether the crystal can be so doped or so heated isn't calculated.", "The remaining notes are on the crystal's structure and ground state.", "The gap in r²SCAN is typically 20 to 30% too narrow, by our tests."], "caution": "Some of these results are doubtful; see the notes after them.", "values": {"net_doping_per_cm3": [1e+18, 1e+19, 1e+20, 1e+21], "seebeck_coefficient_microvolt_per_K": {"300 K": [-419, -234, -119, -40], "600 K": [-571, -376, -208, -83], "900 K": [-656, -459, -272, -124]}, "seebeck_coefficient_with_scattering_by_density_of_states_microvolt_per_K": {"300 K": [-342, -154, -12, -10], "600 K": [-450, -255, -87, -28], "900 K": [-529, -332, -151, -49]}, "seebeck_coefficient_by_axis_microvolt_per_K": {"best conducting": {"300 K": [-413, -227, -108, -28], "600 K": [-553, -359, -190, -66], "900 K": [-634, -437, -251, -109]}, "second": {"300 K": [-419, -232, -114, -57], "600 K": [-569, -375, -207, -104], "900 K": [-660, -463, -319, -138]}, "third": {"300 K": [-468, -289, -173, -47], "600 K": [-645, -449, -264, -94], "900 K": [-711, -513, -278, -135]}}, "conductivity_over_relaxation_time_1e18_per_ohm_m_s": {"300 K": [0.079, 0.77, 6.3, 41], "600 K": [0.061, 0.6, 5.4, 39], "900 K": [0.05, 0.49, 4.7, 37]}, "conductivity_over_relaxation_time_by_axis_1e18_per_ohm_m_s": {"best conducting": {"300 K": [0.17, 1.6, 12, 63], "600 K": [0.12, 1.1, 9.8, 57], "900 K": [0.086, 0.85, 7.9, 53]}, "second": {"300 K": [0.052, 0.5, 4.0, 35], "600 K": [0.039, 0.38, 3.4, 34], "900 K": [0.032, 0.32, 3.2, 33]}, "third": {"300 K": [0.021, 0.22, 2.8, 26], "600 K": [0.028, 0.29, 3.1, 25], "900 K": [0.031, 0.31, 3.0, 25]}}, "fermi_level_above_the_conduction_band_bottom_eV": {"300 K": [-0.06, 0.01, 0.11, 0.29], "600 K": [-0.19, -0.07, 0.07, 0.28], "900 K": [-0.36, -0.19, 0.0, 0.26]}, "conductivity_mass_in_electron_masses": {"300 K": [0.36, 0.36, 0.45, 0.68], "600 K": [0.46, 0.47, 0.52, 0.72], "900 K": [0.57, 0.57, 0.6, 0.76]}, "seebeck_mass_in_electron_masses": {"300 K": [0.56, 0.59, 0.96, 1.4], "600 K": [0.91, 0.93, 1.1, 1.5], "900 K": [1.2, 1.2, 1.3, 1.6]}, "highest_power_factor_over_relaxation_time_1e10_W_per_m_K2_s": {"300 K": 11, "600 K": 30, "900 K": 56}, "doping_at_that_power_factor_per_cm3": {"300 K": 3e+20, "600 K": 4e+20, "900 K": 1e+21}, "seebeck_coefficient_at_that_power_factor_microvolt_per_K": {"300 K": -84, "600 K": -126, "900 K": -124}, "with_a_coefficient_of_at_least_100_microvolt_per_K": {"highest_power_factor_over_relaxation_time_1e10_W_per_m_K2_s": {"300 K": 10}, "doping_at_that_power_factor_per_cm3": {"300 K": 2e+20}, "seebeck_coefficient_at_that_power_factor_microvolt_per_K": {"300 K": -101}}, "gap_of_these_bands_eV": 2.3}, "structure": {"cell": {"a": 4.773, "b": 4.678, "c": 5.012, "beta": 104.31}, "sites": [["Mg", "4i", 0.3083, 0, 0.6984], ["C", "2a", 0, 0, 0], ["C", "4i", 0.1957, 0, 0.2386]], "relaxed_in": "r²SCAN", "starting_structure": "a calculated one from the Materials Cloud three-dimensional crystals database, as copied in the data set Massive Atomic Diversity"}, "ground_state": {"method": "r²SCAN", "program": "dft", "energy_above_hull_meV_per_atom": 112, "magnetic_order": "none"}, "notes_on_the_results": {"notes": ["The bands are r²SCAN's, corrected by a fit to HSE06's own levels at 82 k-points. Near the edges the fit misses a point that is left out of it by about 2 meV, on average.", "The bands have a gap of 2.30 eV, against a gap of 1.86 eV in r²SCAN with spin–orbit coupling.", "Within 0.3 eV of their bottom, the conduction bands have minima at the zone-boundary point k = (0, 1, 0) (one valley) and at a point near k = (0.94, 0, −0.71) (2 valleys, 0.10 eV higher). Here k is in the reciprocal axes of the conventional cell. Valleys with a barrier of under 15 meV between them count as one.", "The highest power factor is sought among the dopings of 10¹⁷ to 10²¹ per cm³ that give the coefficient the carriers' own sign, and leave the Fermi level within 0.5 eV of the gap. At 900 K it is still rising at one of those limits. At 300 K its coefficient is under 100 μV/K in size, so the carriers' own conduction of heat would leave a poor thermoelectric.", "The remaining notes are on the crystal's structure and ground state.", "Another structure of this formula, one from the Materials Project in space group Pnnm, lies 53 meV per atom below the crystal."], "on_the_method": {"known_error": "In our only tests with gaps over 1 eV in r²SCAN, on three oxides and TiCoSb, whose gaps reach 2.2 eV, it fell short of all 14 measured coefficients, typically by a third."}}, "run_times": {"this_property": ["r²SCAN+SOC single point with band energies, 4 runs (5 atoms, 192 k-points): from 7 s (bands at 151 k-points) to 12 s (bands at 199 k-points) on 16 vCPUs (AMD EPYC), summing to 37 s.", "r²SCAN+SOC single point with band energies, 2 runs (5 atoms, 192 k-points): 10 s (bands at 38 k-points) and 11 s (bands at 34 k-points) on 4 vCPUs (AMD EPYC).", "Gaussian-process model of a hybrid's correction to the bands, 3 runs: 1 to 2 s each on 4 vCPUs (Intel Xeon), summing to 5 s.", "HSE06+SOC single point with band energies, 2 runs (5 atoms, 108 k-points, light settings): 23 s (bands at 20 k-points) and 25 s (bands at 28 k-points) on 16 vCPUs (AMD EPYC).", "BoltzTraP2, band interpolation and Boltzmann transport (5 atoms, 4 bands, 682 irreducible k-points): 14 s on 4 vCPUs (Intel Xeon).", "BoltzTraP2, band interpolation and search for valleys (5 atoms, 4 bands, 682 irreducible k-points): 12 s on 4 vCPUs (Intel Xeon).", "Together these used 26 vCPU-minutes."]}}